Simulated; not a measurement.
{"formula": "Li2GaMoF8", "space_group": "Cmmm", "property": "refractive index and optical absorption", "method": {"name": "r²SCAN+U by independent particles, moved to HSE06's gap, without excitons, local fields, phonons or spin–orbit coupling", "program": "dft", "known_error": "We have no test on magnets, and in our tests on 54 other crystals with direct gaps over 1.2 eV, it missed the refractive index measured below the gap by 3% on average."}, "notes": ["In a magnet one shift for all transitions is crude, and those within an ion's own shell, which colour many such crystals, are missing.", "The onsets share the error of HSE06's gap. In our one test on a magnet of a 4d or 5d metal HSE06's gap was about 2 eV wider than the measured one, and in 44 magnetic insulators of 3d metals it missed by 0.7 eV on average.", "The remaining notes are on the crystal's structure and ground state.", "The gap in r²SCAN+U may be too narrow, but a U on Mo or W can also open a gap in a crystal that is really a metal.", "r²SCAN+U can choose the wrong magnetic order, or give one to a crystal that really has none."], "caution": "The crystal's structure or ground state is in some doubt; see the notes after the results.", "structure": {"cell": {"a": 6.491, "b": 6.614, "c": 6.249}, "sites": [["Li", "4k", 0, 0, 0.2456], ["Ga", "2b", 0.5, 0, 0], ["Mo", "2c", 0.5, 0, 0.5], ["F", "4g", 0.2158, 0, 0], ["F", "4h", 0.1892, 0, 0.5], ["F", "8n", 0, 0.3077, 0.2338]], "relaxed_in": "r²SCAN+U (U = 2.7 eV on Mo)", "starting_structure": "a calculated one from the Alexandria database"}, "values": {"refractive_index_at_long_wavelengths": 1.53, "electronic_permittivity": 2.34, "refractive_index_at_589_nm": 1.54, "refractive_index_at_589_nm_by_polarisation": {"along a": 1.56, "along b": 1.51, "along c": 1.56}, "birefringence_at_long_wavelengths": 0.047, "birefringence_at_589_nm": 0.05, "abbe_number": 68, "onset_of_direct_absorption_at_1_per_μm_eV": 6.46, "onset_above_band_gap_eV": 2.74, "onset_of_direct_absorption_at_10_per_μm_eV": 7.91, "direct_absorption_at_589_nm_per_μm": 0, "efficiency_of_an_ideal_solar_cell_0.5_μm_thick_by_direct_absorption_percent": 0.0}, "ground_state": {"method": "r²SCAN+U", "program": "dft", "energy_above_hull_meV_per_atom": 23, "magnetic_order": "ferromagnetic", "kind_of_order_is_decided_in_this_method": false}, "notes_on_the_results": {"notes": ["Every transition is moved up by 0.17 eV, which makes the least direct gap 4.47 eV, as in HSE06. The band gap in HSE06 is 3.72 eV, and without a phonon or the flip of a spin nothing is absorbed between the two.", "The transition across r²SCAN+U's least direct gap, at Γ, is forbidden or nearly so: its Kane energy 2|p|²/m is under 0.01 eV. The first transition at that point whose mean Kane energy is 1 eV or more lies 3.02 eV higher.", "Direct absorption that is under 1 per μm, but can still matter in a thick piece, begins at the least direct gap of 4.47 eV.", "Some polarisation reaches 1 per μm at 6.28 eV, and at 7.50 eV all of them do, a spread of 1.22 eV. By axis, it is first reached at 7.50 eV along a, 7.12 eV along b and 6.28 eV along c. In between, the strongest absorption falls back to 1.0 per μm, at 6.92 eV.", "Up to 11 eV, the mean ε₂, smoothed by 0.1 eV, has peaks of 2.2 at 9.4 eV and 2.5 at 9.9 eV.", "The remaining notes are on the crystal's structure and ground state.", "The magnetic order is undecided, since the lowest states are too close to rank with confidence.", "The gap depends on the order: in r²SCAN+U and on the same k-points, another state, with opposed spins and no net moment, has a gap that is 0.13 eV wider."]}, "run_times": {"this_property": ["HSE06 single point with band energies (12 atoms, 32 k-points, bands at 2 k-points, spin-polarised): 21 s on 16 vCPUs (Intel Xeon).", "PBEsol+U single point (12 atoms, 32 k-points, spin-polarised): 8 s on 4 vCPUs (Intel Xeon).", "HSE06 single point (12 atoms, 32 k-points, spin-polarised): 15 s on 16 vCPUs (Intel Xeon).", "r²SCAN+U single point with independent-particle optics (12 atoms, 256 k-points, 83 bands, k·p interpolation between the k-points, spin-polarised): 2.3 min on 4 vCPUs (Intel Xeon).", "r²SCAN+U single point with independent-particle optics (12 atoms, 256 k-points, 1 k-point for the optics, 25 empty bands, spin-polarised): 79 s on 4 vCPUs (Intel Xeon).", "Together these used 24 vCPU-minutes."]}}